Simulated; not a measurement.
{"formula": "TlIn2NpO8", "space_group": "Cmmm", "property": "band gap", "method": {"name": "HSE06, without phonons or spin–orbit coupling, but for the values that name the coupling", "program": "dft", "known_error": "In our three tests on gaps that end in an empty f level, HSE06 without spin–orbit coupling lay 0 to 1.1 eV above the measured optical gap."}, "notes": ["The change that spin–orbit coupling makes to the gap is from HSE06 made self-consistent with it.", "Coordinates of k are in the reciprocal axes of the conventional cell.", "The remaining notes are on the crystal's structure and ground state.", "The ground state's two gaps alone don't show whether spin–orbit coupling has inverted the bands."], "values": {"band_gap_eV": 2.62, "gap_type": "indirect", "valence_top_at": "zone-boundary point k = (0, 0, 0.5)", "conduction_bottom_at": "zone-boundary point k = (0, 1, 0)", "least_direct_gap_eV": 2.69, "least_direct_gap_at": "zone-boundary point k = (0, 0, 0.5)", "band_gap_with_spin_orbit_eV": 2.12, "gap_type_with_spin_orbit": "indirect, but nearly direct", "least_direct_gap_with_spin_orbit_eV": 2.14}, "structure": {"cell": {"a": 6.789, "b": 7.071, "c": 6.829}, "sites": [["Tl", "2a", 0, 0, 0], ["In", "4l", 0, 0.5, 0.2473], ["Np", "2d", 0, 0, 0.5], ["O", "4g", 0.3058, 0, 0], ["O", "4h", 0.3003, 0, 0.5], ["O", "8n", 0, 0.1936, 0.2857]], "relaxed_in": "r²SCAN", "starting_structure": "a calculated one from the Alexandria database"}, "ground_state": {"method": "r²SCAN", "program": "dft", "energy_above_hull_meV_per_atom": 64, "band_gap_eV": 0.98, "band_gap_with_spin_orbit_eV": 0.62, "magnetic_order": "none"}, "run_times": {"this_property": ["HSE06 single point with band energies (12 atoms, 108 k-points, bands at 4 k-points): 56 s on 16 vCPUs (AMD EPYC).", "HSE06+SOC single point with band energies (12 atoms, 108 k-points, bands at 1 k-point): 7.7 min on 16 vCPUs (Intel Xeon).", "Together these used 2.3 vCPU-hours."]}}